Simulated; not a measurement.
{"formula": "TiAg3", "space_group": "P4/nmm", "property": "orbital make-up of the electronic states", "method": {"name": "r²SCAN, with Löwdin's projections of the states", "program": "our DFT code", "known_error": "In our tests on 61 crystals, our DFT code and VASP agreed within 0.05 eV on a centre and 1 point on a share nine times in ten, but another choice of orbitals often changes a share by 10 to 60% of itself, and typically moves a centre by 0.1 eV, or by 0.3 for an early metal's d and 0.7 for a metal's p."}, "notes": ["Our DFT code projects the states on free atoms' orbitals, made orthogonal by Löwdin's method, and our own script averages over energy, so counts and shares are approximate.", "A shell's centre is the mean energy of the middle 80% of its filled states, over all its element's atoms, and its marks are the means around their 10% and 90% points. Its count includes its share of the bonds, so a formally empty shell has one too.", "Energies are from the Fermi level, and states are counted down to −12 eV, or −17 for Ti 3d. A shell may have gaps between its marks, so its centre is a mean and needn't be a level. Weight in a distant band can pull a mark far out, and the centre too.", "Densities of states are of both spins, and are converged to about 5%, except beside narrow peaks and in dips. Those at the Fermi level are averaged over about 0.1 eV, so beside a steep edge they take in its tail."], "caution": "Some of these results are doubtful; see the notes after them.", "values": {"filled_shells": {"Ti 3d": {"electrons_per_atom": 2.9, "centre_eV": -1.3, "lower_mark_eV": -3.3, "upper_mark_eV": -0.5}, "Ag 4d": {"electrons_per_atom": 9.9, "centre_eV": -4.86, "lower_mark_eV": -6.2, "upper_mark_eV": -3.5}}, "states_at_the_fermi_level_per_eV_per_atom": 0.32, "mean_states_per_eV_per_atom_in_ranges_from_the_fermi_level": {"−1.5 to 0 eV": 0.54, "−0.3 to 0 eV": 0.34, "0 to 0.3 eV": 0.37, "0 to 1.5 eV": 0.67}, "shares_at_the_fermi_level_percent": {"Ti 3d": 39, "Ag 4d": 8, "the rest": 53}, "states_at_the_fermi_level_per_eV_per_atom_of_its_element": {"Ti 3d": 0.51, "Ag 4d": 0.034}}, "structure": {"origin_choice": 2, "cell": {"a": 2.887, "c": 16.514}, "sites": [["Ti", "2c", 0.25, 0.25, 0.0575], ["Ag", "2c", 0.25, 0.25, 0.3121], ["Ag", "2c", 0.25, 0.25, 0.5626], ["Ag", "2c", 0.25, 0.25, 0.8142]], "relaxed_in": "r²SCAN", "starting_structure": "a calculated one from the Alexandria database"}, "ground_state": {"method": "r²SCAN", "program": "our DFT code", "energy_above_hull_meV_per_atom": 2, "magnetic_order": "none"}, "notes_on_the_results": {"notes": ["Within 1.5 eV of the Fermi level the density of states, per eV and atom and averaged over about 0.1 eV, is highest (1.02) at +1.25 eV. Within 1.5 eV of the Fermi level it is lowest (0.32) at the Fermi level.", "The rest of the states lies in shells that aren't named, such as most elements' outer s, or in no orbital, as between the atoms. At the Fermi level it is so large that the named shells are a poor description. Most metals' empty p shells aren't projected on, so their neighbours' counts and shares take in part of that weight."]}, "run_times": {"this_property": ["Our DFT code, r²SCAN single point with density of states (8 atoms, 432 k-points, 2,116-point k-mesh for the density of states): 16 s on 16 vCPUs (AMD EPYC)."]}}